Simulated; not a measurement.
{"formula": "Li3Y2ScS6", "space_group": "C2/m", "property": "electric field gradients and quadrupole couplings", "method": {"name": "r²SCAN", "program": "dft", "known_error": "In our tests on 74 crystals, 83 quadrupole couplings of various elements lay typically 10% from the measured ones, and within 25% four times in five, though small ones can be far off."}, "notes": ["The gradients are for atoms at rest. Vzz is the tensor's principal value of largest size. A coupling is the size of eQVzz/h, for the isotope's tabulated quadrupole moment Q (Stone, IAEA, INDC(NDS)-0833, 2021). A site's number counts its element's sites in the structure's order.", "The remaining notes are on the crystal's structure and ground state.", "The gap in r²SCAN is typically 20 to 30% too narrow, by our tests."], "caution": "Some of these results are doubtful; see the notes after them.", "structure": {"cell": {"a": 6.65, "b": 11.531, "c": 6.524, "beta": 109.69}, "sites": [["Li", "2a", 0, 0, 0], ["Li", "4g", 0, 0.3405, 0], ["Y", "4h", 0, 0.1672, 0.5], ["Sc", "2d", 0, 0.5, 0.5], ["S", "4i", 0.2602, 0, 0.7444], ["S", "8j", 0.2418, 0.3399, 0.7467]], "relaxed_in": "r²SCAN", "starting_structure": "a calculated one from the Alexandria database"}, "values": {"sites": {"Li1": {"Vzz_1e21_V_per_m2": 0.045, "asymmetry": 0.02, "isotope": "7Li", "quadrupole_coupling_size_MHz": 0.043, "highest_NQR_line_MHz": 0.022}, "Li2": {"Vzz_1e21_V_per_m2": -0.026, "asymmetry": 0.71, "isotope": "7Li", "quadrupole_coupling_size_MHz": 0.025, "highest_NQR_line_MHz": 0.014}, "Y": {"Vzz_1e21_V_per_m2": 1.29, "asymmetry": 0.07}, "Sc": {"Vzz_1e21_V_per_m2": -0.094, "asymmetry": 0.87, "Vzz_axis": "at 26° to its shortest bond (to S)", "isotope": "45Sc", "quadrupole_coupling_size_MHz": 0.502, "highest_NQR_line_MHz": 0.099}, "S1": {"Vzz_1e21_V_per_m2": 1.16, "asymmetry": 0.26, "isotope": "33S", "quadrupole_coupling_size_MHz": 1.94, "highest_NQR_line_MHz": 0.982}, "S2": {"Vzz_1e21_V_per_m2": 1.16, "asymmetry": 0.09, "isotope": "33S", "quadrupole_coupling_size_MHz": 1.95, "highest_NQR_line_MHz": 0.976}}}, "ground_state": {"method": "r²SCAN", "program": "dft", "energy_above_hull_meV_per_atom": 7, "magnetic_order": "none"}, "notes_on_the_results": {"notes": ["Where the asymmetry is near 1, Vzz's sign and axis say little."]}, "run_times": {"this_property": ["r²SCAN single point with electric field gradients (12 atoms, 192 k-points): 30 s on 4 vCPUs (Intel Xeon)."]}}